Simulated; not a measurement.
{"formula": "Cs2KTbCl6", "space_group": "Fm-3m", "property": "Bader charges", "method": {"name": "r²SCAN+rVV10, with Bader's analysis of the density", "program": "our DFT code", "known_error": "In our tests on ten compounds of lanthanides with 4f in the core, our DFT code's charge on the lanthanide was 0.03 to 0.08 e higher than VASP's, and no other element's differed by more."}, "notes": ["A Bader charge is not an oxidation state: in a salt it's usually smaller, and in an alloy it also counts how the atoms share the space.", "Our own script averages the atoms' charges, and gives any maximum of the density on a bond between two like atoms of a non-metal or metalloid to those atoms.", "The remaining notes are on the crystal's structure and ground state.", "A real form can lie above another if it is made at high pressure or temperature. DFT can also misrank two forms, as r²SCAN puts rutile above anatase, and hcp Co above bcc.", "Tb is calculated as trivalent, with its 4f electrons held in the core, so their moment and levels are left out. Its PAW file is pslibrary's, regenerated with an added f projector that was set by agreement with VASP.", "The gap in r²SCAN+rVV10 is usually too narrow, but the 4f levels that are left out, above all Pr's and Tb's, can really lie inside a wide gap, and make the real one narrower still."], "values": {"mean_charges_e": {"Cs": 0.9, "K": 0.84, "Tb": 2.12, "Cl": -0.79}, "mean_basin_volumes_Å3": {"Cs": 42.6, "K": 18.7, "Tb": 15.1, "Cl": 36.6}}, "structure": {"cell": {"a": 11.095}, "sites": [["Cs", "8c", 0.25, 0.25, 0.25], ["K", "4a", 0, 0, 0], ["Tb", "4b", 0.5, 0.5, 0.5], ["Cl", "24e", 0.2635, 0, 0]], "relaxed_in": "r²SCAN+rVV10", "starting_structure": "a calculated one from the Materials Project"}, "ground_state": {"method": "r²SCAN+rVV10", "program": "our DFT code", "energy_above_hull_meV_per_atom": 13, "magnetic_order_without_4f_moments": "none"}, "notes_on_the_results": {"notes": ["The remaining notes are on the crystal's structure and ground state.", "Another structure of this formula, one from Alexandria in space group P2_1/c, lies 10 meV per atom below the crystal."]}, "run_times": {"this_property": ["Our DFT code, r²SCAN+rVV10 single point with Bader charges (10 atoms, 5×5×5 k-mesh): 16 s on 4 vCPUs (AMD EPYC)."]}}